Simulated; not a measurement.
{"formula": "K5LiAs2", "space_group": "P6_3/mmc", "property": "band gap under pressure", "method": {"name": "r²SCAN+rVV10, from cells of slightly less and more volume with the shape and atoms relaxed, at 0 K", "program": "dft", "known_error": "In our tests of r²SCAN on nine mostly stiff crystals without moments, the gap's dE/d ln V was on average 1.0 eV from the measured one and its dE/dP 7 meV per GPa, though a soft crystal's error per GPa can be many times that."}, "caution": "Some of these results are doubtful; see the notes after them.", "values": {"gap_slope_with_pressure_meV_per_GPa": 102, "gap_slope_with_log_volume_eV": -1.69, "least_direct_gap_slope_with_log_volume_eV": -2.24, "hydrostatic_bulk_modulus_GPa": 16.5}, "structure": {"cell": {"a": 5.742, "c": 19.141}, "sites": [["K", "2c", "1/3", "2/3", 0.25], ["K", "4e", 0, 0, 0.1326], ["K", "4f", "1/3", "2/3", 0.0511], ["Li", "2d", "1/3", "2/3", 0.75], ["As", "4f", "1/3", "2/3", 0.624]], "relaxed_in": "r²SCAN+rVV10", "starting_structure": "a calculated one from the Alexandria database"}, "ground_state": {"method": "r²SCAN+rVV10", "program": "dft", "energy_above_hull_meV_per_atom": 10, "band_gap_eV": 0.62, "magnetic_order": "none"}, "notes_on_the_results": {"notes": ["With 2% less and more volume (steps of 0.02 in ln V), and the shape and atoms relaxed, the pressure changes by +0.34 and −0.32 GPa, which is a bulk modulus of 16.5 GPa. Each 1% of volume changes a by 0.33% and c by 0.34%.", "The r²SCAN+rVV10 gap changes by +34 meV when squeezed and by −34 meV when stretched, so dE/d ln V is −1.69 eV and dE/dP is 102.3 meV per GPa.", "The least direct gap changes by +45 meV when squeezed and by −45 meV when stretched, so its dE/d ln V is −2.24 eV and its dE/dP is 136.2 meV per GPa.", "In this method a strain lowers the structure's energy, so it is mechanically unstable, and these results are for it with its symmetry kept.", "The remaining notes are on the crystal's structure and ground state.", "At its size, the gap in r²SCAN+rVV10 is typically 20 to 40% too narrow, by our tests, and can be under half the real one."]}, "run_times": {"this_property": ["r²SCAN+rVV10 relaxation in a fixed cell, 5 runs (16 atoms, 98 k-points): from 5 s (1 step) to 19 s (4 steps) on 16 vCPUs, summing to 50 s.", "r²SCAN+rVV10 single point with band energies, 3 runs (16 atoms, bands at 21 k-points): from 5 s to 9 s (both of those: 72 k-points) on 16 vCPUs, summing to 19 s.", "Together these used 18 vCPU-minutes."]}}